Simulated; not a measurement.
{"formula": "Zr4O", "space_group": "R-3", "property": "surface energy and work function", "of": {"face": "(1 0 -1 1)", "termination": "half a plane of O, with Zr at 0.15 Å, Zr at 0.59 Å, Zr at 1.01 Å and O at 1.21 Å beneath it as cut"}, "method": {"name": "r²SCAN on a slab", "program": "dft", "known_error": "In our r²SCAN tests, work functions were 0.2 eV too low on average and up to 0.7 (37 faces of 16 crystals), and five elements' mean surface energies within 21% of measurement; compounds' are untested."}, "notes": ["The surface stress is rough: in our test on one face of a metal, it went from 0.8 to 1.9 N/m with the mesh and the thickness.", "The cut leaves half of one plane on each side, and a face that ends in a whole plane can have very different values.", "The cut breaks 42.1 Zr–Zr (3.16 to 3.29 Å) and 11.8 Zr–O (2.27 to 2.28 Å) bonds per nm², for the two new faces together.", "The slab is bare and stoichiometric. A learned potential (PET-OMat) chose its cut and starting positions, from which r²SCAN relaxed it. A reconstruction may have been missed, and no other thickness was tried."], "values": {"surface_energy_J_per_m2": 2.01, "work_function_eV": 3.19, "tensile_surface_stress_averaged_over_directions_N_per_m": 1.6, "outer_atoms_move_out_from_slab_middle_A": {"O": -0.17}}, "structure": {"cell": {"a": 5.653, "c": 31.114}, "sites": [["Zr", "18f", 0.0011, 0.3302, 0.2076], ["Zr", "18f", 0.0016, 0.3427, 0.3747], ["O", "3a", 0, 0, 0], ["O", "6c", 0, 0, 0.25]], "relaxed_in": "r²SCAN", "starting_structure": "a calculated one from the Materials Project", "slab": {"atoms": 90, "thickness_A": 14.5, "surface_cell": {"a": 10.87, "b": 11.31, "gamma": 74.9}}}, "ground_state": {"method": "r²SCAN", "program": "dft", "energy_above_hull_meV_per_atom": 0, "magnetic_order": "none"}, "notes_on_the_results": {"notes": ["Another cut of this face gives 1.96 J/m²."]}, "run_times": {"this_property": ["The learned potential PET-OMat, first guess at the structure, which DFT may not use (15 atoms): 10 s on 4 vCPUs (Intel Xeon).", "The learned potential PET-OMat, screening and relaxations of candidate slabs, 4 runs (at most 112 atoms): from 31 s (1 face) to 5.5 min (16 faces) on 16 vCPUs, summing to 9.1 min.", "r²SCAN relaxation in a fixed cell (15 atoms, 49 k-points, cell with vacuum, 5 steps): 51 s on 4 vCPUs (Intel Xeon 6975P-C).", "r²SCAN relaxation in a fixed cell, 6 runs (cell with vacuum): from 7 s (15 atoms, 49 k-points, 4 steps) to 6.2 min (90 atoms, 16 k-points, 7 steps) on 16 vCPUs (Intel Xeon), summing to 17 min.", "r²SCAN single point (15 atoms, 100 k-points, cell with vacuum): 36 s on 4 vCPUs (Intel Xeon 6975P-C).", "r²SCAN single point, 7 runs: from 11 s (15 atoms, 100 k-points, cell with vacuum) to 2.6 min (45 atoms, 50 k-points, cell with vacuum) on 16 vCPUs, summing to 12 min.", "r²SCAN single point, 3 runs (15 atoms, 700 k-points): 1.8 to 2.9 min each on 4 vCPUs, summing to 6.5 min.", "r²SCAN single point (30 atoms, 420 k-points): 80 s on 16 vCPUs (AMD EPYC).", "Together these used 11 vCPU-hours.", "These runs were for 7 cuts of its faces together."]}}